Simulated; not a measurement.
{"material": "amorphous Hf₈₈Al₁₂ oxynitride with 50% N", "nominal_atomic_percent": {"Al": 4.7, "Hf": 34.48, "N": 30.41, "O": 30.41}, "how_its_cells_were_made": "The learned potential PET-MAD-S 1.6 cooled 6 melts of about 102 atoms (starting temperature 4300 to 4500 K) at 96 to 99 K/ps, with its pressure corrected to DFT's, to 45% of their starting temperature, and then to 300 K in a few ps. VASP, in r²SCAN+rVV10 without spin, then relaxed each glass's atoms and volume at 0 K. Springs kept the hot anions from pairing. So fast a quench leaves more disorder than a real glass has, and the composition may really crystallise or unmix.", "cell": "Number 6 of 6. One cell's values scatter about the glass's.", "atoms_in_the_cell": {"Al": 5, "Hf": 35, "N": 31, "O": 31}, "structure": {"method": "A learned potential's quench, last relaxed in r²SCAN+rVV10 by our DFT code.", "cubic_cell_side_angstrom": 10.841, "positions_angstrom": {"Al": [[6.79, 6.84, 3.7], [6.9, 3.99, 4.01], [7.75, 1.09, 7.63], [2.33, 5.91, 10.33], [5.65, 7.55, 6.44]], "Hf": [[2.53, 4.5, 7.91], [9.72, 0.58, 5.19], [10.49, 4.68, 10.69], [8.74, 9.42, 2.39], [8.56, 6.16, 8.02], [2.17, 10.5, 9.8], [5.53, 8.9, 0.76], [2.53, 8.34, 1.41], [1.19, 0.04, 2.6], [10.57, 8.31, 10.75], [4.98, 0.5, 8.89], [0.42, 5.2, 5.67], [4.12, 4.86, 5.04], [4.05, 8.22, 3.99], [2.69, 8.23, 7.61], [3.98, 2.27, 3.0], [4.75, 5.57, 1.75], [9.76, 1.0, 0.03], [10.56, 2.21, 7.95], [1.61, 2.2, 5.28], [7.71, 9.14, 5.76], [4.71, 0.22, 5.66], [10.47, 9.53, 7.55], [7.89, 3.55, 9.77], [7.58, 6.36, 0.84], [5.46, 6.06, 9.29], [1.85, 5.04, 2.64], [7.78, 9.06, 9.2], [4.97, 3.13, 10.73], [0.82, 8.48, 4.74], [5.64, 3.38, 7.5], [9.83, 2.87, 2.64], [9.72, 6.1, 3.06], [1.95, 2.46, 0.24], [6.87, 1.01, 2.76]], "N": [[3.27, 6.45, 2.96], [5.35, 6.6, 4.89], [2.08, 9.17, 3.28], [0.31, 0.51, 6.73], [1.04, 9.8, 0.78], [5.59, 9.22, 5.47], [9.3, 7.54, 1.53], [0.16, 1.58, 3.98], [6.25, 4.73, 0.28], [7.34, 7.64, 7.19], [0.7, 1.29, 9.65], [9.15, 3.1, 0.5], [6.05, 7.15, 2.01], [4.31, 4.29, 8.98], [1.15, 6.82, 0.52], [9.09, 9.84, 10.65], [0.98, 3.45, 6.87], [1.52, 4.2, 9.93], [7.81, 5.38, 3.2], [2.51, 3.67, 4.05], [3.44, 10.26, 8.04], [6.73, 7.51, 10.21], [8.35, 10.2, 7.51], [5.9, 1.15, 7.11], [0.62, 6.59, 4.07], [6.92, 4.9, 8.27], [10.73, 4.7, 1.91], [4.32, 9.15, 2.27], [5.43, 1.28, 4.11], [6.23, 2.31, 9.36], [3.28, 3.9, 1.28]], "O": [[3.54, 1.47, 10.11], [2.76, 1.19, 1.87], [3.79, 3.4, 6.55], [10.24, 4.18, 4.33], [2.95, 0.89, 4.75], [3.56, 9.21, 10.63], [9.56, 7.9, 8.86], [5.53, 1.95, 1.52], [1.09, 9.04, 9.0], [10.43, 9.81, 3.45], [2.25, 6.43, 8.64], [2.55, 5.66, 6.16], [9.83, 9.21, 5.66], [4.57, 7.26, 7.8], [5.2, 4.14, 3.27], [2.87, 8.6, 5.64], [8.75, 1.6, 9.1], [7.97, 10.69, 4.29], [3.96, 6.5, 0.04], [8.97, 0.75, 1.98], [7.91, 2.65, 3.45], [9.66, 4.0, 8.69], [8.87, 1.95, 6.51], [8.09, 8.04, 3.98], [8.86, 5.73, 10.16], [6.88, 10.0, 1.81], [6.16, 10.13, 9.85], [0.4, 1.83, 1.39], [6.12, 4.02, 5.61], [0.8, 8.02, 6.77], [9.68, 5.91, 6.47]]}}, "density": {"method": "The volume that VASP's r²SCAN+rVV10 gave after the learned potential's quench.", "known_error": "It was 4% from the measured density (root mean square) in 45 oxide glasses and dense films.", "g_per_cm3": 9.53}, "thermal_conductivity": {"method": "Calculated by the harmonic theory of Allen and Feldman, in r²SCAN+rVV10 without spin, by our plane-wave PAW DFT code. That relaxed the cell's atoms again at its volume, to 0.003 eV/Å, and found its force constants by perturbation theory, at 500 eV and Γ. They were interpolated to 4×4×4 wavevectors, with the long-ranged forces of the Born charges. A mode's diffusivity sums its couplings to the others by the heat flux, and we gave that sum's delta function a Gaussian's standard deviation of 1.2 meV, which is four spacings of the lower half of the modes. The modes have Bose–Einstein statistics, and the structure is frozen at every temperature. Anharmonicity, the long free paths of sound waves, any electrons' heat and a film's interfaces are left out.", "known_error": "It usually reads low, and it failed its check on films. For about 55 bulk oxide glasses at room temperature, it gave a median 0.8 of the measured value, and 0.65 to 1.1 for eight in ten. About a quarter of those were measured as diffusivities, which we multiplied by our own heat capacities. For 19 oxide and nitride films the median was 0.8 too, but that range was 0.5 to 1.6, and it predicted the changes between one laboratory's films no better than assuming none. In–Zn and In–Ga–Zn oxides read 0.45 to 0.75, and no oxide of Hf or Zr could be checked. Other temperatures are nearly unchecked, and the cold values can be much lower still, as Si₃N₄'s was at 100 K.", "at_300_k_w_per_m_k": 0.808, "along_x_y_and_z_at_300_k_w_per_m_k": [0.854, 0.754, 0.815], "by_temperature_w_per_m_k": {"100 K": 0.395, "150 K": 0.539, "200 K": 0.655, "250 K": 0.743, "300 K": 0.808, "400 K": 0.891, "500 K": 0.939, "600 K": 0.967}}, "dielectric_response": {"method": "Perturbation theory in r²SCAN+rVV10 by our DFT code, on a shifted 2×2×2 mesh, with the ions' part from the harmonic modes at Γ. One soft mode can dominate that part in a cell.", "known_error": "These weren't themselves checked against measurements. In 356 oxide cells both constants were a median 2% above those of a method in VASP, whose static constant erred by about 25% against measured oxides. That one was 1.6 to 1.8 times too high for five of nine films with much La or Zr, and only 0.4 to 0.6 of the four highest measured constants, those of Nb₂O₅, SrTa₂O₆, LaLuO₃ and a bismuth borate.", "electronic_dielectric_constant": 5.92, "static_dielectric_constant": 27.0, "mean_born_charges_e": {"Al": 2.91, "Hf": 4.88, "N": -3.31, "O": -2.66}}, "run_times": ["r²SCAN+rVV10 relaxation, perturbation theory with a field and Allen–Feldman sums in our DFT code (102 atoms): 958 s on 16 vCPUs (AMD EPYC)."]}